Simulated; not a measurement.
{"formula": "AgIn4Sn4", "space_group": "I-42m", "property": "relaxed structure and formation energy", "method": {"name": "r²SCAN", "program": "dft", "known_error": "On alloys and other crystals with few anions or none in our tests, it missed measured formation enthalpies by 0.05 eV per atom and volumes by 1.5% on average. Its competing phases and elements may have used any of our builds. Put on one zero, their energies agreed within 0.13 meV per atom in nine of ten, but about one magnetic run in fifty ended in another state."}, "notes": ["The values with spin–orbit coupling rest on a further run, with no atom moved. All the others leave it out.", "The hull is built from a list of measured and predicted phases of these elements, in the same method. Most of those were relaxed by a learned potential and then loosely by DFT, which in a few left the potential's cell as it was.", "In our tests the cohesive energies of 22 transition metals missed by 0.4 eV per atom on average, and a compound carries its elements' errors in proportion.", "The states at the Fermi level are averaged over about 0.1 eV.", "The formation energy is relative to fcc Ag, tetragonal In and grey Sn.", "Our list of phases has no other structure of this formula, so none was compared.", "r²SCAN puts grey tin, the reference for Sn, about 0.1 eV per atom too far below white tin, the metal (against the real difference in Mehl et al., arXiv:2010.07168). So a metal's formation energy can be about 0.1 eV too high for each Sn atom, as our fit to measured intermetallics also finds, with a wide scatter. That changes its energy above the hull only where elemental Sn is a competing phase."], "caution": "Some of these results are doubtful; see the notes after them.", "structure": {"cell": {"a": 6.301, "c": 12.381}, "sites": [["Ag", "2a", 0, 0, 0], ["In", "8i", 0.2346, 0.2346, 0.3712], ["Sn", "8i", 0.2625, 0.2625, 0.1301]], "relaxed_in": "r²SCAN", "before_relaxation": {"source": "a calculated one from the Alexandria database", "space_group": "I-42m", "cell": {"a": 6.2, "c": 12.802}, "sites": [["Ag", "2a", 0, 0, 0], ["In", "8i", 0.2011, 0.2011, 0.4106], ["Sn", "8i", 0.2274, 0.2274, 0.169]]}}, "values": {"formation_energy_eV_per_atom": 0.082, "energy_above_hull_meV_per_atom": 104, "cohesive_energy_eV_per_atom": 2.75, "band_gap_eV": 0.0, "states_at_fermi_level_per_eV_per_atom": 0.5, "unenhanced_sommerfeld_coefficient_mJ_per_K2_per_mol_of_atoms": 1.17, "density_g_per_cm3": 7.04, "volume_Å3_per_atom": 27.31, "magnetic_order": "none", "formation_energy_with_spin_orbit_eV_per_atom": 0.08, "band_gap_with_spin_orbit_eV": 0.0, "states_at_fermi_level_with_spin_orbit_per_eV_per_atom": 0.5, "dimensions_of_bonding": 3, "is_polar": false, "nearest_neighbours_Å": {"Ag–Sn": 2.84, "Ag–In": 2.85}, "neighbours": {"Ag": "4 Sn at 2.84 Å and 4 In at 2.85 Å", "In": "1 Ag at 2.85 Å and 6 Sn at 2.97 to 3.33 Å", "Sn": "1 Ag at 2.84 Å and 6 In at 2.97 to 3.33 Å"}, "lowest_mixture_of_other_formulas": [{"formula": "Sn", "share_of_atoms": 0.444}, {"formula": "AgIn2", "space_group": "Fm-3m", "share_of_atoms": 0.333, "formation_energy_eV_per_atom": -0.066, "structure_is_by_analogy": true}, {"formula": "In", "share_of_atoms": 0.222}], "energy_above_that_mixture_meV_per_atom": 104}, "notes_on_the_results": {"notes": ["DFT reaches this structure both by itself and after a learned potential has taken the relaxation's first steps. No distortion of lower symmetry was looked for, except any that an order of spins or orbitals brings, so the crystal may be unstable against one.", "The crystal's relaxation moved far from the starting structure.", "The AgIn₂ in the mixture lies 19 meV per atom below a measured form, which is in space group I4/mcm (COD 1509415).", "No moments survive from a start with parallel spins."]}, "run_times": {"relaxation_and_ground_state": ["The learned potential PET-MAD, first guess at the structure, which DFT may not use (9 atoms): 18 s on 4 vCPUs (AMD EPYC).", "r²SCAN single point, 5 runs (9 atoms): from 21 s (147 k-points, light settings) to 40 s (392 k-points) on 4 vCPUs (Intel Xeon), summing to 2.2 min.", "r²SCAN relaxation, 2 runs (9 atoms): 39 s (75 k-points, 8 steps) and 53 s (147 k-points, 7 steps) on 4 vCPUs (Intel Xeon).", "r²SCAN single point with band energies (9 atoms, 200 k-points, bands at 100 k-points): 10 s on 16 vCPUs (AMD EPYC).", "r²SCAN single point with density of states (9 atoms, 75 k-points, 600-point k-mesh for the density of states): 31 s on 4 vCPUs (Intel Xeon).", "r²SCAN+SOC single point with density of states (9 atoms, 75 k-points, 600-point k-mesh for the density of states): 32 s on 16 vCPUs (Intel Xeon).", "Together these used 30 vCPU-minutes."]}}